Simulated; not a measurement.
{"formula": "Cs3TaS4", "space_group": "Pnma", "property": "electric field gradients and quadrupole couplings", "method": {"name": "r²SCAN+rVV10", "program": "dft", "known_error": "In our tests on 74 crystals, 83 quadrupole couplings of various elements lay typically 10% from the measured ones, and within 25% four times in five, though small ones can be far off."}, "notes": ["The gradients are for atoms at rest. Vzz is the tensor's principal value of largest size. A coupling is the size of eQVzz/h, for the isotope's tabulated quadrupole moment Q (Stone, IAEA, INDC(NDS)-0833, 2021). A site's number counts its element's sites in the structure's order.", "Spin–orbit coupling is left out, which can move the gradients at and beside Ta. In our tests it moved some heavy elements' by next to nothing, and Bi's in Bi₂Se₃ by over half.", "The remaining notes are on the crystal's structure and ground state.", "The gap in r²SCAN+rVV10 is typically 20 to 30% too narrow, by our tests."], "caution": "Some of these results are doubtful; see the notes after them.", "values": {"sites": {"Cs1": {"Vzz_1e21_V_per_m2": 7.96, "asymmetry": 0.5, "isotope": "133Cs", "quadrupole_coupling_size_MHz": 0.66, "highest_NQR_line_MHz": 0.138}, "Cs2": {"Vzz_1e21_V_per_m2": 5.82, "asymmetry": 0.29, "isotope": "133Cs", "quadrupole_coupling_size_MHz": 0.483, "highest_NQR_line_MHz": 0.103}, "Ta": {"Vzz_1e21_V_per_m2": -3.54, "asymmetry": 0.73, "isotope": "181Ta", "quadrupole_coupling_size_MHz": 271, "highest_NQR_line_MHz": 54.8}, "S1": {"Vzz_1e21_V_per_m2": 0.35, "asymmetry": 0.82, "Vzz_axis": "at 84° to its shortest bond (to Ta)", "isotope": "33S", "quadrupole_coupling_size_MHz": 0.586, "highest_NQR_line_MHz": 0.324}, "S2": {"Vzz_1e21_V_per_m2": -0.47, "asymmetry": 0.31, "Vzz_axis": "along b", "isotope": "33S", "quadrupole_coupling_size_MHz": 0.783, "highest_NQR_line_MHz": 0.398}, "S3": {"Vzz_1e21_V_per_m2": -1.02, "asymmetry": 0.45, "Vzz_axis": "at 17° to its shortest bond (to Ta)", "isotope": "33S", "quadrupole_coupling_size_MHz": 1.71, "highest_NQR_line_MHz": 0.885}}}, "structure": {"cell": {"a": 9.91, "b": 11.494, "c": 9.93}, "sites": [["Cs", "4c", 0.1492, 0.25, 0.0872], ["Cs", "8d", 0.0461, 0.5393, 0.2915], ["Ta", "4c", 0.2222, 0.25, 0.5179], ["S", "4c", 0.0095, 0.25, 0.43], ["S", "4c", 0.2076, 0.25, 0.7461], ["S", "8d", 0.1678, 0.5861, 0.9522]], "relaxed_in": "r²SCAN+rVV10", "starting_structure": "a measured one from the Crystallography Open Database"}, "ground_state": {"method": "r²SCAN+rVV10", "program": "dft", "energy_above_hull_meV_per_atom": 0, "magnetic_order": "none"}, "notes_on_the_results": {"notes": ["By Löwdin's projections, S1's p orbital along the axis of Vzz holds 1.57 electrons, and the two across it 1.54 each on average; S2's p orbital along the axis of Vzz holds 1.57 electrons, and the two across it 1.52 each on average; S3's p orbital along the axis of Vzz holds 1.50 electrons, and the two across it 1.57 each on average. These counts move charge from anions to cations, so they compare only between sites with like neighbours, and to about 0.03 electron. In our tests an imbalance of under 0.2 electron followed the gradient poorly.", "Where the asymmetry is near 1, Vzz's sign and axis say little."]}, "run_times": {"this_property": ["r²SCAN+rVV10 single point with electric field gradients (32 atoms, 36 k-points): 21 s on 16 vCPUs (AMD EPYC).", "r²SCAN+rVV10 single point (32 atoms, 36 k-points): 33 s on 16 vCPUs (AMD EPYC).", "Together these used 14 vCPU-minutes."]}}